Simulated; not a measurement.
{"series": "Capture at the levels of v_Ga–v_O in β-Ga₂O₃", "what_changes": "the charge", "about": "These values are gathered from the members' own records, and the series may have further members that aren't given here. A pair of members is compared in the methods that have both. The methods disagree on it if two put it in opposite orders, each by more than any stated margin, and it's otherwise too close to tell if one is within that margin. Signs are counted likewise. A percentage is null where the mean size is within the margin. Agreement between methods doesn't show that they're right.", "quantities": [{"quantity": "the level above the valence band, in eV", "methods_and_checks": ["DFT, in supercells of 120 to 224 sites, with the screened hybrid HSE06, r²SCAN with 1/ε∞ of exact exchange (DD-r²SCAN), the middle-range hybrid HISS and plain r²SCAN. Each has its own band edges and its own curves, along the line between the two charges' minima. A small v is a vacancy. HSE06's levels passed their lab check, missing 55 measured ones, mostly in Si, Ge and GaN, by 0.13 eV on average (10% of the gap), while HISS's and r²SCAN's failed it. HSE06's differences within a host missed by 0.14 eV, nearly their own mean size, its only three in oxides were about 0.4 eV too shallow, and no gate oxide or silicon nitride was checked."], "members": [{"member": "(+1/0)", "note": "It lies on site 1 of Ga's 2 kinds (4 O at a mean 1.84 Å in the crystal) and site 1 of O's 3 kinds (3 Ga at a mean 1.91 Å in the crystal). +1 is never the stable charge. Its own record has further notes.", "HSE06": 0.94, "DD-r²SCAN": 1.65, "HISS": 1.45, "r²SCAN": 0.22}, {"member": "(0/-1)", "note": "It lies on site 1 of Ga's 2 kinds (4 O at a mean 1.84 Å in the crystal) and site 1 of O's 3 kinds (3 Ga at a mean 1.91 Å in the crystal). Its own record has further notes.", "HSE06": 1.91, "DD-r²SCAN": 2.75, "HISS": 2.57, "r²SCAN": 1.07}], "agreement": {"margin": 0.03, "all methods": {"on_each_member's_sign": {"agree": 2, "disagree": 0}, "on_each_pair's_order": {"disagree": 0}}, "DD-r²SCAN against HSE06": {"on_each_member's_sign": {"agree": 2, "disagree": 0}, "on_each_pair's_order": {"disagree": 0}, "mean_difference": 0.775, "mean_absolute_difference_as_percent_of_the_mean_size": 54.4, "mean_absolute_difference_in_changes_between_members_as_percent_of_their_mean_size": 13.4}, "HISS against HSE06": {"on_each_member's_sign": {"agree": 2, "disagree": 0}, "on_each_pair's_order": {"disagree": 0}, "mean_difference": 0.585, "mean_absolute_difference_as_percent_of_the_mean_size": 41.1, "mean_absolute_difference_in_changes_between_members_as_percent_of_their_mean_size": 15.5}, "r²SCAN against HSE06": {"on_each_member's_sign": {"agree": 2, "disagree": 0}, "on_each_pair's_order": {"disagree": 0}, "mean_difference": -0.78, "mean_absolute_difference_as_percent_of_the_mean_size": 54.7, "mean_absolute_difference_in_changes_between_members_as_percent_of_their_mean_size": 12.4}}}, {"quantity": "the mean of the two charges' relaxation energies, in eV", "methods_and_checks": ["DFT, in supercells of 120 to 224 sites, with the screened hybrid HSE06, r²SCAN with 1/ε∞ of exact exchange (DD-r²SCAN), the middle-range hybrid HISS and plain r²SCAN. Each has its own band edges and its own curves, along the line between the two charges' minima. A small v is a vacancy. These missed their lab check: 20 in HSE06, mostly in GaN, were too large by 0.17 eV on average (53% of their mean), as an offset and not a factor, though changes within a host were good to 28%."], "members": [{"member": "(+1/0)", "note": "It lies on site 1 of Ga's 2 kinds (4 O at a mean 1.84 Å in the crystal) and site 1 of O's 3 kinds (3 Ga at a mean 1.91 Å in the crystal). +1 is never the stable charge. Its own record has further notes. r²SCAN's rests on an extended curve.", "HSE06": 1.26, "DD-r²SCAN": 1.41, "HISS": 1.49, "r²SCAN": 0.87}, {"member": "(0/-1)", "note": "It lies on site 1 of Ga's 2 kinds (4 O at a mean 1.84 Å in the crystal) and site 1 of O's 3 kinds (3 Ga at a mean 1.91 Å in the crystal). Its own record has further notes.", "HSE06": 1.3, "DD-r²SCAN": 1.42, "HISS": 1.47, "r²SCAN": 1.02}], "agreement": {"margin": 0.03, "all methods": {"on_each_member's_sign": {"agree": 2, "disagree": 0}, "on_each_pair's_order": {"agree": 0, "disagree": 0}}, "DD-r²SCAN against HSE06": {"on_each_member's_sign": {"agree": 2, "disagree": 0}, "on_each_pair's_order": {"agree": 0, "disagree": 0}, "mean_difference": 0.135, "mean_absolute_difference_as_percent_of_the_mean_size": 10.5, "mean_absolute_difference_in_changes_between_members_as_percent_of_their_mean_size": 75.0}, "HISS against HSE06": {"on_each_member's_sign": {"agree": 2, "disagree": 0}, "on_each_pair's_order": {"agree": 0, "disagree": 0}, "mean_absolute_difference_as_percent_of_the_mean_size": 15.6, "mean_absolute_difference_in_changes_between_members_as_percent_of_their_mean_size": 150.0}, "r²SCAN against HSE06": {"on_each_member's_sign": {"agree": 2, "disagree": 0}, "on_each_pair's_order": {"disagree": 0}, "mean_difference": -0.335, "mean_absolute_difference_as_percent_of_the_mean_size": 26.2, "mean_absolute_difference_in_changes_between_members_as_percent_of_their_mean_size": 275.0}}}, {"quantity": "the classical barrier to capturing an electron, in eV, where the level is in the gap and the curves give one under 2.5", "methods_and_checks": ["DFT, in supercells of 120 to 224 sites, with the screened hybrid HSE06, r²SCAN with 1/ε∞ of exact exchange (DD-r²SCAN), the middle-range hybrid HISS and plain r²SCAN. Each has its own band edges and its own curves, along the line between the two charges' minima. A small v is a vacancy. These missed their lab check: half of 16 in HSE06 were 0.12 to 2.3 eV where the measured activation energy is under 0.09, so a high one doesn't show that the real capture is slow."], "members": [{"member": "(+1/0)", "note": "It lies on site 1 of Ga's 2 kinds (4 O at a mean 1.84 Å in the crystal) and site 1 of O's 3 kinds (3 Ga at a mean 1.91 Å in the crystal). +1 is never the stable charge. Its own record has further notes. HSE06's, DD-r²SCAN's, HISS's and r²SCAN's rest on an extended curve."}, {"member": "(0/-1)", "note": "It lies on site 1 of Ga's 2 kinds (4 O at a mean 1.84 Å in the crystal) and site 1 of O's 3 kinds (3 Ga at a mean 1.91 Å in the crystal). Its own record has further notes."}]}, {"quantity": "the classical barrier to capturing a hole, in eV, where the level is in the gap and the curves give one under 2.5", "methods_and_checks": ["DFT, in supercells of 120 to 224 sites, with the screened hybrid HSE06, r²SCAN with 1/ε∞ of exact exchange (DD-r²SCAN), the middle-range hybrid HISS and plain r²SCAN. Each has its own band edges and its own curves, along the line between the two charges' minima. A small v is a vacancy. These missed their lab check: half of 16 in HSE06 were 0.12 to 2.3 eV where the measured activation energy is under 0.09, so a high one doesn't show that the real capture is slow."], "members": [{"member": "(+1/0)", "note": "It lies on site 1 of Ga's 2 kinds (4 O at a mean 1.84 Å in the crystal) and site 1 of O's 3 kinds (3 Ga at a mean 1.91 Å in the crystal). +1 is never the stable charge. Its own record has further notes. HSE06's, DD-r²SCAN's, HISS's and r²SCAN's rest on an extended curve.", "HSE06": 0.01, "DD-r²SCAN": 0.03, "HISS": 0.0}, {"member": "(0/-1)", "note": "It lies on site 1 of Ga's 2 kinds (4 O at a mean 1.84 Å in the crystal) and site 1 of O's 3 kinds (3 Ga at a mean 1.91 Å in the crystal). Its own record has further notes. HSE06's, DD-r²SCAN's, HISS's and r²SCAN's rest on an extended curve.", "r²SCAN": 0.02}]}]}